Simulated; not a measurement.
{"formula": "Rb2Pu2SnSe6", "space_group": "C2/m", "property": "Bader charges", "method": {"name": "r²SCAN+rVV10, with Bader's analysis of the density", "program": "our DFT code", "known_error": "In our tests on over 100 crystals, our DFT code's and VASP's mean charges of an element differed by 0.01 e in the median, and by about 0.3 e at most, in perchlorates, where our DFT code's match a calculation with all the electrons."}, "notes": ["A Bader charge is not an oxidation state: in a salt it's usually smaller, and in an alloy it also counts how the atoms share the space.", "Our own script averages the atoms' charges, and gives any maximum of the density on a bond between two like atoms of a non-metal or metalloid to those atoms.", "Electrons between the atoms, as in an electride, count as an atom's unless the density has a maximum there.", "The values leave out spin–orbit coupling.", "The remaining notes are on the crystal's structure and ground state.", "A partly filled 5f shell has several states in r²SCAN, and a calculation can end in one that is up to 0.1 eV per atom above the lowest, with another gap and another ranking of the magnetic orders.", "r²SCAN puts the filled 5f levels of plutonium too high and the empty ones too low, which can close a gap, and then makes its magnetic order unreliable.", "r²SCAN+rVV10 can give a metal moments that are too large, or that the real one lacks, and can choose the wrong order."], "caution": "The crystal's structure or ground state is in some doubt; see the notes after the results.", "structure": {"cell": {"a": 7.303, "b": 12.413, "c": 8.401, "beta": 107.13}, "sites": [["Rb", "4g", 0, 0.1711, 0], ["Pu", "4h", 0, 0.3322, 0.5], ["Sn", "2c", 0, 0, 0.5], ["Se", "4i", 0.2452, 0, 0.3105], ["Se", "8j", 0.2263, 0.158, 0.694]], "relaxed_in": "r²SCAN+rVV10", "starting_structure": "a calculated one from the Alexandria database"}, "values": {"mean_charges_e": {"Rb": 0.81, "Pu": 1.75, "Sn": 1.37, "Se": -1.08}, "mean_basin_volumes_Å3": {"Rb": 29.6, "Pu": 21.7, "Sn": 17.6, "Se": 37.9}}, "ground_state": {"method": "r²SCAN+rVV10", "program": "our DFT code", "energy_above_hull_meV_per_atom": 59, "magnetic_order": "ferromagnetic", "kind_of_order_is_decided_in_this_method": false}, "notes_on_the_results": {"notes": ["The basins leave out 5% of the cell, where the density is under 0.001 electrons per bohr³.", "The remaining notes are on the crystal's structure and ground state.", "The ground state's moments on plutonium are the spins alone, without the orbital moments that spin–orbit coupling brings. The real moments on plutonium, and their order, may be quite different, or they may vanish.", "The magnetic order is undecided, since the lowest states are too close to rank with confidence.", "The ground state's bands, in r²SCAN+rVV10, touch or overlap only slightly, and that functional can close a real gap.", "Spin–orbit coupling takes the ground state's density of states at the Fermi level from 0.05 to 0.34 per eV per atom."]}, "run_times": {"this_property": ["Our DFT code, r²SCAN+rVV10 single point with Bader charges (11 atoms, 240 k-points, spin-polarised): 13 min on 16 vCPUs (Intel Xeon)."]}}